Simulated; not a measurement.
{"formula": "MgB9N", "space_group": "R-3m", "property": "electric field gradients and quadrupole couplings", "method": {"name": "r²SCAN", "program": "dft", "known_error": "In our tests on 74 crystals, 83 quadrupole couplings of various elements lay typically 10% from the measured ones, and within 25% four times in five, though small ones can be far off."}, "notes": ["The gradients are for atoms at rest. Vzz is the tensor's principal value of largest size. A coupling is the size of eQVzz/h, for the isotope's tabulated quadrupole moment Q (Stone, IAEA, INDC(NDS)-0833, 2021). A site's number counts its element's sites in the structure's order.", "The remaining notes are on the crystal's structure and ground state.", "The gap in r²SCAN is typically 20 to 30% too narrow, by our tests."], "caution": "Some of these results are doubtful; see the notes after them.", "values": {"sites": {"Mg": {"Vzz_1e21_V_per_m2": -2.49, "asymmetry": 0.0, "isotope": "25Mg", "quadrupole_coupling_size_MHz": 12.0, "highest_NQR_line_MHz": 3.59}, "B1": {"Vzz_1e21_V_per_m2": -1.38, "asymmetry": 0.39, "Vzz_axis": "towards a neighbouring B", "isotope": "11B", "quadrupole_coupling_size_MHz": 1.35, "highest_NQR_line_MHz": 0.693}, "B2": {"Vzz_1e21_V_per_m2": -0.81, "asymmetry": 0.19, "Vzz_axis": "towards a neighbouring B", "isotope": "11B", "quadrupole_coupling_size_MHz": 0.798, "highest_NQR_line_MHz": 0.402}, "B3": {"Vzz_1e21_V_per_m2": 0.198, "asymmetry": 0.86, "Vzz_axis": "along c", "isotope": "11B", "quadrupole_coupling_size_MHz": 0.194, "highest_NQR_line_MHz": 0.108}, "N": {"Vzz_1e21_V_per_m2": -4.61, "asymmetry": 0.0, "isotope": "14N", "quadrupole_coupling_size_MHz": 2.28, "highest_NQR_line_MHz": 1.71}}}, "structure": {"cell": {"a": 5.478, "c": 19.987}, "sites": [["Mg", "6c", 0, 0, 0.1959], ["B", "18h", 0.1059, 0.8941, 0.5361], ["B", "18h", 0.1078, 0.8922, 0.0676], ["B", "18h", 0.1562, 0.8438, 0.6827], ["N", "6c", 0, 0, 0.3004]], "relaxed_in": "r²SCAN", "starting_structure": "a measured one from the Crystallography Open Database"}, "ground_state": {"method": "r²SCAN", "program": "dft", "energy_above_hull_meV_per_atom": 0, "magnetic_order": "none"}, "notes_on_the_results": {"notes": ["By Löwdin's projections, B1's p orbital along the axis of Vzz holds 0.95 electrons, and the two across it 0.81 each on average; B2's p orbital along the axis of Vzz holds 0.94 electrons, and the two across it 0.79 each on average; B3's p orbital along the axis of Vzz holds 0.76 electrons, and the two across it 0.74 each on average. These counts move charge from anions to cations, so they compare only between sites with like neighbours, and to about 0.03 electron. So small an imbalance says little about the gradient.", "Where the asymmetry is near 1, Vzz's sign and axis say little."]}, "run_times": {"this_property": ["r²SCAN single point with electric field gradients (22 atoms, 245 k-points): 5 s on 4 vCPUs (AMD EPYC).", "r²SCAN single point (22 atoms, 245 k-points): 19 s on 4 vCPUs (Intel Xeon).", "Together these used 96 vCPU-seconds."]}}